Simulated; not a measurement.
{"formula": "NiPd4Pt", "space_group": "P2/m", "property": "plasma frequency and Fermi velocity", "method": {"name": "r²SCAN", "program": "The DFT code and BoltzTraP2 26.3.1", "known_error": "In our tests on 28 metals, its plasma frequencies missed the measured ones by 13% in the median and were mostly too high, most of all in the magnets Fe and FeSn, at 1.7 and 2.6 times the measured."}, "notes": ["BoltzTraP2 interpolated the bands from 4654 irreducible k-points. The sums over the Fermi surface are at 300 K, without spin–orbit coupling. The plasma frequency is Drude's, unscreened. All electrons are taken to have one mean free path λ, which isn't calculated. Correlations that make electrons heavier are left out.", "These are the figures of the magnetic order that is given, and can change much with that order.", "The remaining notes are on the crystal's structure and ground state.", "r²SCAN can give a metal moments that are too large, or that the real one lacks, and can choose the wrong order."], "structure": {"cell": {"a": 4.739, "b": 2.751, "c": 6.659, "beta": 90.49}, "sites": [["Ni", "1a", 0, 0, 0], ["Pd", "2m", 0.3318, 0, 0.6692], ["Pd", "2n", 0.1611, 0.5, 0.3235], ["Pt", "1e", 0.5, 0.5, 0]], "relaxed_in": "r²SCAN", "starting_structure": "a calculated one from the Alexandria database"}, "values": {"plasma_frequency_eV": 5.49, "rms_fermi_velocity_1e5_m_per_s": 3.84, "resistivity_times_mean_free_path_1e-16_ohm_m2": 8.06, "lowest_plasma_frequency_eV": 4.93, "highest_plasma_frequency_eV": 6.1, "resistivity_times_mean_free_path_along_best_axis_1e-16_ohm_m2": 6.63, "resistivity_times_mean_free_path_along_worst_axis_1e-16_ohm_m2": 9.8, "spin_polarisation_of_current_percent": 19}, "ground_state": {"method": "r²SCAN", "program": "dft", "energy_above_hull_meV_per_atom": 26, "magnetic_order": "ferromagnetic"}, "notes_on_the_results": {"notes": ["The plasma frequency is 6.10 eV along b, 5.36 at 14° from [10−1] and 4.93 at 5° from [101], with a root mean square of 5.49.", "The resistivity times λ is 6.63 × 10⁻¹⁶ Ω m² along b, 8.37 at 15° from [10−1] and 9.80 at 4° from [101], with a harmonic mean of 8.06.", "The mean plasma frequency is 4.23 eV for the majority spin and 3.50 eV for the minority spin, which add in squares. In these sums the two spins have 0.21 and 0.92 states per eV and atom, with root-mean-square velocities of 6.83 and 2.72 × 10⁵ m/s. With one relaxation time, the current's spin polarisation is 19%, in favour of the majority spin."]}, "run_times": {"this_property": ["r²SCAN single point with band energies, 17 runs (6 atoms, 1,008 k-points, spin-polarised): from 19 s (bands at 581 k-points) to 86 s (bands at 582 k-points) on 16 vCPUs, summing to 12 min.", "BoltzTraP2, band interpolation and Boltzmann transport, 3 runs (6 atoms, 23 bands): from 25 s (233 irreducible k-points) to 46 s (1,638 irreducible k-points) on 4 vCPUs (AMD EPYC), summing to 1.7 min.", "BoltzTraP2, band interpolation and Boltzmann transport (6 atoms, 23 bands, 4,654 irreducible k-points): 87 s on 32 vCPUs (AMD EPYC).", "Together these used 4.1 vCPU-hours."]}}